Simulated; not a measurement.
{"material": "amorphous Sc₀.₉La₀.₁O₀.₉₁N₀.₃₉ on GaN", "family": "amorphous insulators on GaN and silicon carbide", "design": {"channel": "GaN", "host": "Sc", "guest": "La", "share": 0.1, "nitrogen": 0.3}, "what": "one periodic stack of amorphous Sc₀.₉La₀.₁O₀.₉₁N₀.₃₉ and GaN(0001), with two interfaces", "formula": "Ga120La5Sc45H18N142O51", "method": "Quenched from the melt with the learned potential PET-MAD, and partly relaxed in r²SCAN with the channel's inner planes held. The barriers use this stack's line-up, HSE06 edges for the channel, and dielectric-dependent PBE0 edges for the vibrating glass. The channel is two mirrored halves, whose backs are capped with hydrogen and face each other across a gap.", "check_against_measurements": {"summary": "Barriers for holes were compared with 18 photoemission values from three groups, mostly of simple oxides on GaN. A change of insulator within one group's values was 0.63 eV off, against 1.03 eV for predicting no change, but among the metal oxides alone it was hardly better than predicting no change. Barriers for electrons failed the same check (1.6 eV off, no better than no change), and oxynitrides, the interface's own dipole and the other properties are unchecked.", "properties": {"barrier for holes": {"bar": "missed, with an error in a change of 0.63 eV, where 0.5 was allowed and predicting no change gives 1.03", "least_change_taken_as_resolved": "0.65 eV"}}, "failed": {"barrier for electrons": "an error in a change of 1.63 eV, against a bar of 0.50 and 1.60 for predicting no change"}}, "known_limit": "Against 12 measured cases on GaN and SiC, ten of this method's conduction edges were within about 0.8 eV, as often high as low. MgO's was about 3 eV too low, and that of an oxide of Al and Ti 1.5 eV too high. So a change in the barrier for electrons between insulators was no better than predicting none.", "caveats": ["By our own rule, a cell is partly crystallised if its cations' strongest Bragg peak is over half a perfect crystal's. Glassy ones have 0.15 to 0.4 of it, and some lie between.", "The hybrid's gaps of these glasses can miss those of real films by about 2 eV either way. Silica's is 9.9 eV against a measured 8.9 (Afanas'ev and Stesmans, 2000), and MgO's barriers on GaN are 2.3 eV for holes and 0.1 for electrons, against a measured 1.2 and 2.8 (Supardan and colleagues, 2019)."], "quench_ps": 13.8, "partly_crystallised": false, "strongest_bragg_peak_of_the_cations": 0.393, "barriers_ev": {"electrons": 1.175, "holes": -0.469}, "r2scan_gap_at_one_k_point_ev": 1.543, "largest_force_left_ev_angstrom": 0.115, "structure_from_learned_potential": {"lattice_angstrom": [[9.567, 5.524, 0.0], [-9.567, 5.524, 0.0], [0.0, 0.0, 46.596]], "sites_fractional": [["Ga", 0.9966, 0.4984, 0.6045], ["Ga", 0.163, 0.832, 0.601], ["Ga", 0.9973, 0.0003, 0.6006], ["Ga", 0.1602, 0.3311, 0.6027], ["Ga", 0.3298, 0.6672, 0.6017], ["Ga", 0.3286, 0.1665, 0.6022], ["Ga", 0.498, 0.5006, 0.6014], ["Ga", 0.6617, 0.8309, 0.6034], ["Ga", 0.4969, 0.9991, 0.6015], ["Ga", 0.6649, 0.335, 0.6009], ["Ga", 0.8289, 0.6644, 0.6034], ["Ga", 0.8315, 0.1682, 0.6018], ["N", 0.1631, 0.665, 0.5886], ["N", 0.3311, 0.9994, 0.5883], ["N", 0.1631, 0.1666, 0.5877], ["N", 0.3301, 0.4999, 0.5889], ["N", 0.4978, 0.833, 0.5888], ["N", 0.4972, 0.3336, 0.5882], ["N", 0.6639, 0.6676, 0.5887], ["N", 0.8278, 0.9982, 0.5891], ["N", 0.6634, 0.166, 0.5886], ["N", 0.832, 0.5004, 0.5884], ["N", 0.9961, 0.8321, 0.5884], ["N", 0.9958, 0.3333, 0.5882], ["Ga", 0.1657, 0.6658, 0.5466], ["Ga", 0.333, 0.0001, 0.5463], ["Ga", 0.1665, 0.167, 0.5462], ["Ga", 0.3329, 0.4998, 0.5466], ["Ga", 0.5, 0.8332, 0.5465], ["Ga", 0.4997, 0.3333, 0.5462], ["Ga", 0.6668, 0.6671, 0.5466], ["Ga", 0.8323, 0.9996, 0.5466], ["Ga", 0.6666, 0.1668, 0.5463], ["Ga", 0.834, 0.5005, 0.5467], ["Ga", 0.9993, 0.8329, 0.5463], ["Ga", 0.9999, 0.3339, 0.5466], ["N", 0.0, 0.5, 0.5327], ["N", 0.1667, 0.8333, 0.5327], ["N", 0.0, 0.0, 0.5327], ["N", 0.1667, 0.3333, 0.5327], ["N", 0.3333, 0.6667, 0.5327], ["N", 0.3333, 0.1667, 0.5327], ["N", 0.5, 0.5, 0.5327], ["N", 0.6667, 0.8333, 0.5327], ["N", 0.5, 0.0, 0.5327], ["N", 0.6667, 0.3333, 0.5327], ["N", 0.8333, 0.6667, 0.5327], ["N", 0.8333, 0.1667, 0.5327], ["Ga", 0.0, 0.5, 0.4907], ["Ga", 0.1667, 0.8333, 0.4907], ["Ga", 0.0, 0.0, 0.4907], ["Ga", 0.1667, 0.3333, 0.4907], ["Ga", 0.3333, 0.6667, 0.4907], ["Ga", 0.3333, 0.1667, 0.4907], ["Ga", 0.5, 0.5, 0.4907], ["Ga", 0.6667, 0.8333, 0.4907], ["Ga", 0.5, 0.0, 0.4907], ["Ga", 0.6667, 0.3333, 0.4907], ["Ga", 0.8333, 0.6667, 0.4907], ["Ga", 0.8333, 0.1667, 0.4907], ["N", 0.1667, 0.6667, 0.4769], ["N", 0.3333, 1.0, 0.4769], ["N", 0.1667, 0.1667, 0.4769], ["N", 0.3333, 0.5, 0.4769], ["N", 0.5, 0.8333, 0.4769], ["N", 0.5, 0.3333, 0.4769], ["N", 0.6667, 0.6667, 0.4769], ["N", 0.8333, 1.0, 0.4769], ["N", 0.6667, 0.1667, 0.4769], ["N", 0.8333, 0.5, 0.4769], ["N", 0.0, 0.8333, 0.4769], ["N", 1.0, 0.3333, 0.4769], ["Ga", 0.1667, 0.6667, 0.4349], ["Ga", 0.3333, 1.0, 0.4349], ["Ga", 0.1667, 0.1667, 0.4349], ["Ga", 0.3333, 0.5, 0.4349], ["Ga", 0.5, 0.8333, 0.4349], ["Ga", 0.5, 0.3333, 0.4349], ["Ga", 0.6667, 0.6667, 0.4349], ["Ga", 0.8333, 1.0, 0.4349], ["Ga", 0.6667, 0.1667, 0.4349], ["Ga", 0.8333, 0.5, 0.4349], ["Ga", 0.0, 0.8333, 0.4349], ["Ga", 1.0, 0.3333, 0.4349], ["N", 0.0, 0.5, 0.4212], ["N", 0.1667, 0.8333, 0.4212], ["N", 0.0, 0.0, 0.4212], ["N", 0.1667, 0.3333, 0.4212], ["N", 0.3333, 0.6667, 0.4212], ["N", 0.3333, 0.1667, 0.4212], ["N", 0.5, 0.5, 0.4212], ["N", 0.6667, 0.8333, 0.4212], ["N", 0.5, 0.0, 0.4212], ["N", 0.6667, 0.3333, 0.4212], ["N", 0.8333, 0.6667, 0.4212], ["N", 0.8333, 0.1667, 0.4212], ["Ga", 0.0, 0.5, 0.3792], ["Ga", 0.1667, 0.8333, 0.3792], ["Ga", 0.0, 0.0, 0.3792], ["Ga", 0.1667, 0.3333, 0.3792], ["Ga", 0.3333, 0.6667, 0.3792], ["Ga", 0.3333, 0.1667, 0.3792], ["Ga", 0.5, 0.5, 0.3792], ["Ga", 0.6667, 0.8333, 0.3792], ["Ga", 0.5, 0.0, 0.3792], ["Ga", 0.6667, 0.3333, 0.3792], ["Ga", 0.8333, 0.6667, 0.3792], ["Ga", 0.8333, 0.1667, 0.3792], ["N", 0.1667, 0.6667, 0.3655], ["N", 0.3333, 1.0, 0.3655], ["N", 0.1667, 0.1667, 0.3655], ["N", 0.3333, 0.5, 0.3655], ["N", 0.5, 0.8333, 0.3655], ["N", 0.5, 0.3333, 0.3655], ["N", 0.6667, 0.6667, 0.3655], ["N", 0.8333, 1.0, 0.3655], ["N", 0.6667, 0.1667, 0.3655], ["N", 0.8333, 0.5, 0.3655], ["N", 0.0, 0.8333, 0.3655], ["N", 1.0, 0.3333, 0.3655], ["H", 0.3333, 1.0, 0.3436], ["H", 0.1667, 0.1667, 0.3436], ["H", 0.3333, 0.5, 0.3436], ["H", 0.5, 0.8333, 0.3436], ["H", 0.6667, 0.6667, 0.3436], ["H", 0.6667, 0.1667, 0.3436], ["H", 0.8333, 0.5, 0.3436], ["H", 0.0, 0.8333, 0.3436], ["H", 1.0, 0.3333, 0.3436], ["Ga", 0.0016, 0.5004, 0.9999], ["Ga", 0.1699, 0.8372, 0.0086], ["Ga", 0.0032, 0.0045, 0.9995], ["Ga", 0.1671, 0.3346, 0.9986], ["Ga", 0.3396, 0.6696, 0.0005], ["Ga", 0.3344, 0.1715, 0.9992], ["Ga", 0.5026, 0.5026, 0.001], ["Ga", 0.6681, 0.8354, 0.9995], ["Ga", 0.5044, 0.0019, 0.9993], ["Ga", 0.6696, 0.3363, 0.0012], ["Ga", 0.8346, 0.6697, 0.0004], ["Ga", 0.8367, 0.1709, 0.0003], ["N", 0.1693, 0.6684, 0.0136], ["N", 0.3375, 0.0051, 0.0133], ["N", 0.1679, 0.1698, 0.0135], ["N", 0.3334, 0.5002, 0.0135], ["N", 0.5016, 0.8359, 0.0144], ["N", 0.5017, 0.3347, 0.014], ["N", 0.6693, 0.6689, 0.0143], ["N", 0.8369, 0.0035, 0.0136], ["N", 0.6689, 0.1687, 0.0139], ["N", 0.8377, 0.5043, 0.0138], ["N", 0.0019, 0.8369, 0.014], ["N", 0.0034, 0.3368, 0.0137], ["Ga", 0.1671, 0.6645, 0.0567], ["Ga", 0.3367, 0.0034, 0.0565], ["Ga", 0.1667, 0.1674, 0.0555], ["Ga", 0.3331, 0.4992, 0.0557], ["Ga", 0.5008, 0.8339, 0.0558], ["Ga", 0.5003, 0.3337, 0.0559], ["Ga", 0.6666, 0.667, 0.0559], ["Ga", 0.8335, 0.0005, 0.0555], ["Ga", 0.6673, 0.1669, 0.0558], ["Ga", 0.8338, 0.5004, 0.0558], ["Ga", 0.9979, 0.8338, 0.0568], ["Ga", 0.0006, 0.3333, 0.0557], ["N", 0.0, 0.5, 0.0695], ["N", 0.1667, 0.8333, 0.0695], ["N", 0.0, 0.0, 0.0695], ["N", 0.1667, 0.3333, 0.0695], ["N", 0.3333, 0.6667, 0.0695], ["N", 0.3333, 0.1667, 0.0695], ["N", 0.5, 0.5, 0.0695], ["N", 0.6667, 0.8333, 0.0695], ["N", 0.5, 0.0, 0.0695], ["N", 0.6667, 0.3333, 0.0695], ["N", 0.8333, 0.6667, 0.0695], ["N", 0.8333, 0.1667, 0.0695], ["Ga", 0.0, 0.5, 0.1115], ["Ga", 0.1667, 0.8333, 0.1115], ["Ga", 0.0, 0.0, 0.1115], ["Ga", 0.1667, 0.3333, 0.1115], ["Ga", 0.3333, 0.6667, 0.1115], ["Ga", 0.3333, 0.1667, 0.1115], ["Ga", 0.5, 0.5, 0.1115], ["Ga", 0.6667, 0.8333, 0.1115], ["Ga", 0.5, 0.0, 0.1115], ["Ga", 0.6667, 0.3333, 0.1115], ["Ga", 0.8333, 0.6667, 0.1115], ["Ga", 0.8333, 0.1667, 0.1115], ["N", 0.1667, 0.6667, 0.1252], ["N", 0.3333, 1.0, 0.1252], ["N", 0.1667, 0.1667, 0.1252], ["N", 0.3333, 0.5, 0.1252], ["N", 0.5, 0.8333, 0.1252], ["N", 0.5, 0.3333, 0.1252], ["N", 0.6667, 0.6667, 0.1252], ["N", 0.8333, 1.0, 0.1252], ["N", 0.6667, 0.1667, 0.1252], ["N", 0.8333, 0.5, 0.1252], ["N", 0.0, 0.8333, 0.1252], ["N", 1.0, 0.3333, 0.1252], ["Ga", 0.1667, 0.6667, 0.1672], ["Ga", 0.3333, 1.0, 0.1672], ["Ga", 0.1667, 0.1667, 0.1672], ["Ga", 0.3333, 0.5, 0.1672], ["Ga", 0.5, 0.8333, 0.1672], ["Ga", 0.5, 0.3333, 0.1672], ["Ga", 0.6667, 0.6667, 0.1672], ["Ga", 0.8333, 1.0, 0.1672], ["Ga", 0.6667, 0.1667, 0.1672], ["Ga", 0.8333, 0.5, 0.1672], ["Ga", 0.0, 0.8333, 0.1672], ["Ga", 1.0, 0.3333, 0.1672], ["N", 0.0, 0.5, 0.181], ["N", 0.1667, 0.8333, 0.181], ["N", 0.0, 0.0, 0.181], ["N", 0.1667, 0.3333, 0.181], ["N", 0.3333, 0.6667, 0.181], ["N", 0.3333, 0.1667, 0.181], ["N", 0.5, 0.5, 0.181], ["N", 0.6667, 0.8333, 0.181], ["N", 0.5, 0.0, 0.181], ["N", 0.6667, 0.3333, 0.181], ["N", 0.8333, 0.6667, 0.181], ["N", 0.8333, 0.1667, 0.181], ["Ga", 0.0, 0.5, 0.223], ["Ga", 0.1667, 0.8333, 0.223], ["Ga", 0.0, 0.0, 0.223], ["Ga", 0.1667, 0.3333, 0.223], ["Ga", 0.3333, 0.6667, 0.223], ["Ga", 0.3333, 0.1667, 0.223], ["Ga", 0.5, 0.5, 0.223], ["Ga", 0.6667, 0.8333, 0.223], ["Ga", 0.5, 0.0, 0.223], ["Ga", 0.6667, 0.3333, 0.223], ["Ga", 0.8333, 0.6667, 0.223], ["Ga", 0.8333, 0.1667, 0.223], ["N", 0.1667, 0.6667, 0.2367], ["N", 0.3333, 1.0, 0.2367], ["N", 0.1667, 0.1667, 0.2367], ["N", 0.3333, 0.5, 0.2367], ["N", 0.5, 0.8333, 0.2367], ["N", 0.5, 0.3333, 0.2367], ["N", 0.6667, 0.6667, 0.2367], ["N", 0.8333, 1.0, 0.2367], ["N", 0.6667, 0.1667, 0.2367], ["N", 0.8333, 0.5, 0.2367], ["N", 0.0, 0.8333, 0.2367], ["N", 1.0, 0.3333, 0.2367], ["H", 0.3333, 1.0, 0.2586], ["H", 0.1667, 0.1667, 0.2586], ["H", 0.3333, 0.5, 0.2586], ["H", 0.5, 0.8333, 0.2586], ["H", 0.6667, 0.6667, 0.2586], ["H", 0.6667, 0.1667, 0.2586], ["H", 0.8333, 0.5, 0.2586], ["H", 0.0, 0.8333, 0.2586], ["H", 1.0, 0.3333, 0.2586], ["N", 0.3235, 0.1645, 0.6424], ["O", 0.5069, 0.925, 0.7583], ["Sc", 0.3019, 0.4315, 0.8096], ["N", 0.4609, 0.579, 0.779], ["O", 0.6777, 0.3426, 0.9615], ["O", 0.3081, 0.0131, 0.7419], ["Sc", 0.2408, 0.0818, 0.7829], ["O", 0.5385, 0.2008, 0.9129], ["O", 0.6469, 0.1883, 0.7408], ["O", 0.9937, 0.1631, 0.9117], ["La", 0.8131, 0.0169, 0.8721], ["N", 0.3898, 0.5586, 0.8461], ["Sc", 0.6611, 0.1708, 0.6638], ["O", 0.6069, 0.8681, 0.8077], ["O", 0.0124, 0.6865, 0.6894], ["Sc", 0.4707, 0.0044, 0.7224], ["Sc", 0.9827, 0.8258, 0.6627], ["O", 0.6501, 0.8278, 0.6447], ["Sc", 0.0051, 0.3342, 0.9305], ["Sc", 0.3519, 0.6663, 0.88], ["Sc", 0.3372, 0.495, 0.9351], ["Sc", 0.1512, 0.8479, 0.7167], ["O", 0.8406, 0.3543, 0.9111], ["O", 0.848, 0.3958, 0.8475], ["Sc", 0.9419, 0.3892, 0.8079], ["N", 0.8206, 0.6632, 0.6437], ["O", 0.9889, 0.9988, 0.6416], ["N", 0.9957, 0.4979, 0.6449], ["Sc", 0.8351, 0.5058, 0.6655], ["Sc", 0.4854, 0.8234, 0.6708], ["O", 0.1623, 0.3333, 0.9582], ["Sc", 0.6499, 0.3655, 0.7225], ["N", 0.1515, 0.3279, 0.643], ["N", 0.7642, 0.677, 0.7991], ["O", 0.489, 0.1692, 0.6909], ["N", 0.4705, 0.3599, 0.7403], ["Sc", 0.6658, 0.6715, 0.9373], ["O", 0.5032, 0.5023, 0.961], ["Sc", 0.6725, 0.3347, 0.8805], ["Sc", 0.8275, 0.998, 0.6656], ["N", 0.3466, 0.3366, 0.9111], ["O", 0.8339, 0.8419, 0.6887], ["N", 0.6785, 0.011, 0.9112], ["Sc", 0.9989, 0.3355, 0.6689], ["O", 0.4964, 0.5024, 0.6425], ["Sc", 0.4868, 0.33, 0.6632], ["O", 0.3203, 0.2596, 0.8112], ["N", 0.8357, 0.8407, 0.9097], ["N", 0.612, 0.4556, 0.8527], ["Sc", 0.6263, 0.8451, 0.7677], ["Sc", 0.7819, 0.5244, 0.8247], ["O", 0.7344, 0.7989, 0.8524], ["Sc", 0.8015, 0.1442, 0.7212], ["Sc", 0.4638, 0.4725, 0.8792], ["Sc", 0.5971, 0.4886, 0.7733], ["Sc", 0.3272, 0.9998, 0.6621], ["O", 0.8106, 0.2005, 0.7924], ["Sc", 0.8356, 0.5074, 0.9376], ["N", 0.9987, 0.5898, 0.7989], ["La", 0.2412, 0.7967, 0.8065], ["O", 0.7627, 0.525, 0.7483], ["N", 0.6817, 0.507, 0.9108], ["Sc", 0.834, 0.001, 0.939], ["Sc", 0.157, 0.1684, 0.6634], ["O", 0.5144, 0.0029, 0.9601], ["Sc", 0.9191, 0.6844, 0.7707], ["Sc", 0.4892, 0.2552, 0.8258], ["Sc", 0.9693, 0.9974, 0.7267], ["Sc", 0.6089, 0.1247, 0.7816], ["Sc", 0.1819, 0.6612, 0.9357], ["N", 0.8201, 0.0097, 0.7515], ["O", 0.3179, 0.3259, 0.6894], ["O", 0.1577, 0.0019, 0.6916], ["Sc", 0.5004, 0.3327, 0.9372], ["O", 0.4955, 0.9956, 0.6427], ["O", 0.9171, 0.6951, 0.8538], ["N", 0.3281, 0.8481, 0.6939], ["N", 0.1751, 0.5197, 0.9077], ["Sc", 0.9609, 0.136, 0.7859], ["O", 0.019, 0.6795, 0.9167], ["La", 0.3479, 0.4855, 0.7312], ["O", 0.3321, 0.1835, 0.9602], ["O", 0.6452, 0.3528, 0.7978], ["Sc", 0.7665, 0.6787, 0.8798], ["O", 0.9986, 0.8329, 0.7405], ["O", 0.0108, 0.0007, 0.9595], ["O", 0.8194, 0.1616, 0.6426], ["O", 0.3336, 0.6744, 0.6429], ["O", 0.1671, 0.9991, 0.9109], ["O", 0.0975, 0.351, 0.8007], ["O", 0.3374, 0.6669, 0.9608], ["O", 0.3436, 0.8121, 0.9113], ["Sc", 0.5835, 0.6901, 0.822], ["Sc", 0.178, 0.1692, 0.9311], ["Sc", 0.9271, 0.85, 0.8233], ["O", 0.6449, 0.0082, 0.6932], ["Sc", 0.6703, 0.1629, 0.9366], ["N", 0.4951, 0.6482, 0.9076], ["O", 0.8458, 0.6778, 0.9605], ["O", 0.1628, 0.8336, 0.6417], ["O", 0.4831, 0.6517, 0.6919], ["N", 0.6694, 0.8334, 0.9599], ["Sc", 0.3188, 0.494, 0.6617], ["La", 0.3581, 0.005, 0.8892], ["La", 0.0319, 0.5795, 0.8722], ["O", 0.8456, 0.1816, 0.96], ["O", 0.4196, 0.0722, 0.8006], ["O", 0.9416, 0.0386, 0.8229], ["O", 0.2521, 0.7587, 0.8552], ["N", 0.104, 0.8941, 0.8007], ["N", 0.9592, 0.1472, 0.6949], ["Sc", 0.3035, 0.1818, 0.7233], ["O", 0.8075, 0.318, 0.692], ["N", 0.1431, 0.1523, 0.7522], ["Sc", 0.6641, 0.6633, 0.67], ["O", 0.0107, 0.5043, 0.9599], ["Sc", 0.9964, 0.8463, 0.9303], ["Sc", 0.518, 0.8442, 0.9349], ["Sc", 0.1597, 0.6597, 0.6674], ["O", 0.6564, 0.4846, 0.688], ["O", 0.6591, 0.3301, 0.6418], ["O", 0.5268, 0.163, 0.858], ["O", 0.176, 0.5003, 0.6901]]}, "structure_after_r2scan": {"lattice_angstrom": [[9.567, 5.524, 0.0], [-9.567, 5.524, 0.0], [0.0, 0.0, 46.596]], "sites_fractional": [["Ga", 0.9968, 0.4976, 0.6042], ["Ga", 0.1637, 0.8317, 0.601], ["Ga", 0.9977, 0.0, 0.6008], ["Ga", 0.1606, 0.3308, 0.603], ["Ga", 0.3304, 0.6664, 0.6018], ["Ga", 0.3287, 0.1659, 0.6023], ["Ga", 0.498, 0.5002, 0.6016], ["Ga", 0.6621, 0.8304, 0.6033], ["Ga", 0.4974, 0.9986, 0.6016], ["Ga", 0.665, 0.3343, 0.601], ["Ga", 0.8291, 0.6641, 0.6032], ["Ga", 0.8318, 0.1677, 0.6019], ["N", 0.1641, 0.6649, 0.5885], ["N", 0.3318, 0.9991, 0.5882], ["N", 0.1631, 0.166, 0.5877], ["N", 0.3305, 0.4996, 0.5888], ["N", 0.4981, 0.8325, 0.5887], ["N", 0.4976, 0.3335, 0.5882], ["N", 0.6637, 0.6671, 0.5885], ["N", 0.8282, 0.9979, 0.589], ["N", 0.6638, 0.1657, 0.5885], ["N", 0.8318, 0.4996, 0.5883], ["N", 0.9969, 0.8323, 0.5883], ["N", 0.996, 0.3324, 0.5881], ["Ga", 0.1659, 0.6658, 0.5467], ["Ga", 0.3332, 0.0001, 0.5464], ["Ga", 0.1664, 0.1671, 0.5464], ["Ga", 0.3327, 0.4996, 0.5468], ["Ga", 0.5, 0.8331, 0.5466], ["Ga", 0.4997, 0.3334, 0.5465], ["Ga", 0.6667, 0.6669, 0.5467], ["Ga", 0.8324, 0.9997, 0.5467], ["Ga", 0.6665, 0.1667, 0.5465], ["Ga", 0.8339, 0.5004, 0.5468], ["Ga", 0.9993, 0.8329, 0.5465], ["Ga", 0.9998, 0.3337, 0.5467], ["N", 0.0, 0.5, 0.5327], ["N", 0.1667, 0.8333, 0.5327], ["N", 0.0, 0.0, 0.5327], ["N", 0.1667, 0.3333, 0.5327], ["N", 0.3333, 0.6667, 0.5327], ["N", 0.3333, 0.1667, 0.5327], ["N", 0.5, 0.5, 0.5327], ["N", 0.6667, 0.8333, 0.5327], ["N", 0.5, 0.0, 0.5327], ["N", 0.6667, 0.3333, 0.5327], ["N", 0.8333, 0.6667, 0.5327], ["N", 0.8333, 0.1667, 0.5327], ["Ga", 0.0, 0.5, 0.4907], ["Ga", 0.1667, 0.8333, 0.4907], ["Ga", 0.0, 0.0, 0.4907], ["Ga", 0.1667, 0.3333, 0.4907], ["Ga", 0.3333, 0.6667, 0.4907], ["Ga", 0.3333, 0.1667, 0.4907], ["Ga", 0.5, 0.5, 0.4907], ["Ga", 0.6667, 0.8333, 0.4907], ["Ga", 0.5, 0.0, 0.4907], ["Ga", 0.6667, 0.3333, 0.4907], ["Ga", 0.8333, 0.6667, 0.4907], ["Ga", 0.8333, 0.1667, 0.4907], ["N", 0.1667, 0.6667, 0.4769], ["N", 0.3333, 1.0, 0.4769], ["N", 0.1667, 0.1667, 0.4769], ["N", 0.3333, 0.5, 0.4769], ["N", 0.5, 0.8333, 0.4769], ["N", 0.5, 0.3333, 0.4769], ["N", 0.6667, 0.6667, 0.4769], ["N", 0.8333, 1.0, 0.4769], ["N", 0.6667, 0.1667, 0.4769], ["N", 0.8333, 0.5, 0.4769], ["N", 0.0, 0.8333, 0.4769], ["N", 1.0, 0.3333, 0.4769], ["Ga", 0.1667, 0.6667, 0.4349], ["Ga", 0.3333, 1.0, 0.4349], ["Ga", 0.1667, 0.1667, 0.4349], ["Ga", 0.3333, 0.5, 0.4349], ["Ga", 0.5, 0.8333, 0.4349], ["Ga", 0.5, 0.3333, 0.4349], ["Ga", 0.6667, 0.6667, 0.4349], ["Ga", 0.8333, 1.0, 0.4349], ["Ga", 0.6667, 0.1667, 0.4349], ["Ga", 0.8333, 0.5, 0.4349], ["Ga", 0.0, 0.8333, 0.4349], ["Ga", 1.0, 0.3333, 0.4349], ["N", 0.0, 0.5, 0.4212], ["N", 0.1667, 0.8333, 0.4212], ["N", 0.0, 0.0, 0.4212], ["N", 0.1667, 0.3333, 0.4212], ["N", 0.3333, 0.6667, 0.4212], ["N", 0.3333, 0.1667, 0.4212], ["N", 0.5, 0.5, 0.4212], ["N", 0.6667, 0.8333, 0.4212], ["N", 0.5, 0.0, 0.4212], ["N", 0.6667, 0.3333, 0.4212], ["N", 0.8333, 0.6667, 0.4212], ["N", 0.8333, 0.1667, 0.4212], ["Ga", 0.0, 0.5, 0.3792], ["Ga", 0.1667, 0.8333, 0.3792], ["Ga", 0.0, 0.0, 0.3792], ["Ga", 0.1667, 0.3333, 0.3792], ["Ga", 0.3333, 0.6667, 0.3792], ["Ga", 0.3333, 0.1667, 0.3792], ["Ga", 0.5, 0.5, 0.3792], ["Ga", 0.6667, 0.8333, 0.3792], ["Ga", 0.5, 0.0, 0.3792], ["Ga", 0.6667, 0.3333, 0.3792], ["Ga", 0.8333, 0.6667, 0.3792], ["Ga", 0.8333, 0.1667, 0.3792], ["N", 0.1667, 0.6667, 0.3655], ["N", 0.3333, 1.0, 0.3655], ["N", 0.1667, 0.1667, 0.3655], ["N", 0.3333, 0.5, 0.3655], ["N", 0.5, 0.8333, 0.3655], ["N", 0.5, 0.3333, 0.3655], ["N", 0.6667, 0.6667, 0.3655], ["N", 0.8333, 1.0, 0.3655], ["N", 0.6667, 0.1667, 0.3655], ["N", 0.8333, 0.5, 0.3655], ["N", 0.0, 0.8333, 0.3655], ["N", 1.0, 0.3333, 0.3655], ["H", 0.3333, 1.0, 0.3436], ["H", 0.1667, 0.1667, 0.3436], ["H", 0.3333, 0.5, 0.3436], ["H", 0.5, 0.8333, 0.3436], ["H", 0.6667, 0.6667, 0.3436], ["H", 0.6667, 0.1667, 0.3436], ["H", 0.8333, 0.5, 0.3436], ["H", 0.0, 0.8333, 0.3436], ["H", 1.0, 0.3333, 0.3436], ["Ga", 0.0018, 0.498, 0.9993], ["Ga", 0.1704, 0.8353, 0.0082], ["Ga", 0.0042, 0.0027, 0.9993], ["Ga", 0.1679, 0.3326, 0.9982], ["Ga", 0.3403, 0.6678, 0.0001], ["Ga", 0.3352, 0.1698, 0.999], ["Ga", 0.5036, 0.5005, 0.0005], ["Ga", 0.6692, 0.8332, 0.9989], ["Ga", 0.5057, 0.9996, 0.999], ["Ga", 0.6701, 0.3338, 0.0006], ["Ga", 0.835, 0.667, 0.9999], ["Ga", 0.8374, 0.1687, 0.9997], ["N", 0.1697, 0.6664, 0.0134], ["N", 0.3386, 0.0032, 0.0133], ["N", 0.1687, 0.1681, 0.0135], ["N", 0.3344, 0.4984, 0.0134], ["N", 0.5024, 0.8338, 0.0142], ["N", 0.5029, 0.3332, 0.014], ["N", 0.6701, 0.6666, 0.0142], ["N", 0.8378, 0.002, 0.0135], ["N", 0.6701, 0.167, 0.0138], ["N", 0.8382, 0.5019, 0.0137], ["N", 0.0021, 0.8349, 0.0139], ["N", 0.0041, 0.3348, 0.0135], ["Ga", 0.167, 0.6642, 0.0563], ["Ga", 0.3369, 0.0033, 0.0561], ["Ga", 0.1668, 0.1674, 0.0552], ["Ga", 0.3332, 0.499, 0.0553], ["Ga", 0.5009, 0.8336, 0.0555], ["Ga", 0.5006, 0.3338, 0.0555], ["Ga", 0.6667, 0.6668, 0.0556], ["Ga", 0.8335, 0.0003, 0.0552], ["Ga", 0.6676, 0.1668, 0.0554], ["Ga", 0.8338, 0.5002, 0.0555], ["Ga", 0.9978, 0.8337, 0.0565], ["Ga", 0.0006, 0.3329, 0.0553], ["N", 0.0, 0.5, 0.0695], ["N", 0.1667, 0.8333, 0.0695], ["N", 0.0, 0.0, 0.0695], ["N", 0.1667, 0.3333, 0.0695], ["N", 0.3333, 0.6667, 0.0695], ["N", 0.3333, 0.1667, 0.0695], ["N", 0.5, 0.5, 0.0695], ["N", 0.6667, 0.8333, 0.0695], ["N", 0.5, 0.0, 0.0695], ["N", 0.6667, 0.3333, 0.0695], ["N", 0.8333, 0.6667, 0.0695], ["N", 0.8333, 0.1667, 0.0695], ["Ga", 0.0, 0.5, 0.1115], ["Ga", 0.1667, 0.8333, 0.1115], ["Ga", 0.0, 0.0, 0.1115], ["Ga", 0.1667, 0.3333, 0.1115], ["Ga", 0.3333, 0.6667, 0.1115], ["Ga", 0.3333, 0.1667, 0.1115], ["Ga", 0.5, 0.5, 0.1115], ["Ga", 0.6667, 0.8333, 0.1115], ["Ga", 0.5, 0.0, 0.1115], ["Ga", 0.6667, 0.3333, 0.1115], ["Ga", 0.8333, 0.6667, 0.1115], ["Ga", 0.8333, 0.1667, 0.1115], ["N", 0.1667, 0.6667, 0.1252], ["N", 0.3333, 1.0, 0.1252], ["N", 0.1667, 0.1667, 0.1252], ["N", 0.3333, 0.5, 0.1252], ["N", 0.5, 0.8333, 0.1252], ["N", 0.5, 0.3333, 0.1252], ["N", 0.6667, 0.6667, 0.1252], ["N", 0.8333, 1.0, 0.1252], ["N", 0.6667, 0.1667, 0.1252], ["N", 0.8333, 0.5, 0.1252], ["N", 0.0, 0.8333, 0.1252], ["N", 1.0, 0.3333, 0.1252], ["Ga", 0.1667, 0.6667, 0.1672], ["Ga", 0.3333, 1.0, 0.1672], ["Ga", 0.1667, 0.1667, 0.1672], ["Ga", 0.3333, 0.5, 0.1672], ["Ga", 0.5, 0.8333, 0.1672], ["Ga", 0.5, 0.3333, 0.1672], ["Ga", 0.6667, 0.6667, 0.1672], ["Ga", 0.8333, 1.0, 0.1672], ["Ga", 0.6667, 0.1667, 0.1672], ["Ga", 0.8333, 0.5, 0.1672], ["Ga", 0.0, 0.8333, 0.1672], ["Ga", 1.0, 0.3333, 0.1672], ["N", 0.0, 0.5, 0.181], ["N", 0.1667, 0.8333, 0.181], ["N", 0.0, 0.0, 0.181], ["N", 0.1667, 0.3333, 0.181], ["N", 0.3333, 0.6667, 0.181], ["N", 0.3333, 0.1667, 0.181], ["N", 0.5, 0.5, 0.181], ["N", 0.6667, 0.8333, 0.181], ["N", 0.5, 0.0, 0.181], ["N", 0.6667, 0.3333, 0.181], ["N", 0.8333, 0.6667, 0.181], ["N", 0.8333, 0.1667, 0.181], ["Ga", 0.0, 0.5, 0.223], ["Ga", 0.1667, 0.8333, 0.223], ["Ga", 0.0, 0.0, 0.223], ["Ga", 0.1667, 0.3333, 0.223], ["Ga", 0.3333, 0.6667, 0.223], ["Ga", 0.3333, 0.1667, 0.223], ["Ga", 0.5, 0.5, 0.223], ["Ga", 0.6667, 0.8333, 0.223], ["Ga", 0.5, 0.0, 0.223], ["Ga", 0.6667, 0.3333, 0.223], ["Ga", 0.8333, 0.6667, 0.223], ["Ga", 0.8333, 0.1667, 0.223], ["N", 0.1667, 0.6667, 0.2367], ["N", 0.3333, 1.0, 0.2367], ["N", 0.1667, 0.1667, 0.2367], ["N", 0.3333, 0.5, 0.2367], ["N", 0.5, 0.8333, 0.2367], ["N", 0.5, 0.3333, 0.2367], ["N", 0.6667, 0.6667, 0.2367], ["N", 0.8333, 1.0, 0.2367], ["N", 0.6667, 0.1667, 0.2367], ["N", 0.8333, 0.5, 0.2367], ["N", 0.0, 0.8333, 0.2367], ["N", 1.0, 0.3333, 0.2367], ["H", 0.3333, 1.0, 0.2586], ["H", 0.1667, 0.1667, 0.2586], ["H", 0.3333, 0.5, 0.2586], ["H", 0.5, 0.8333, 0.2586], ["H", 0.6667, 0.6667, 0.2586], ["H", 0.6667, 0.1667, 0.2586], ["H", 0.8333, 0.5, 0.2586], ["H", 0.0, 0.8333, 0.2586], ["H", 1.0, 0.3333, 0.2586], ["N", 0.323, 0.1636, 0.6423], ["O", 0.5128, 0.9243, 0.7581], ["Sc", 0.3065, 0.4247, 0.8102], ["N", 0.4642, 0.5678, 0.7797], ["O", 0.6791, 0.3386, 0.9611], ["O", 0.3106, 0.0091, 0.7414], ["Sc", 0.2449, 0.0768, 0.7823], ["O", 0.539, 0.1949, 0.9123], ["O", 0.6491, 0.1853, 0.7396], ["O", 0.9978, 0.1599, 0.9114], ["La", 0.8227, 0.0116, 0.8714], ["N", 0.3968, 0.5514, 0.8468], ["Sc", 0.6616, 0.1701, 0.664], ["O", 0.6094, 0.8569, 0.8078], ["O", 0.0138, 0.6853, 0.6884], ["Sc", 0.474, 0.002, 0.7223], ["Sc", 0.9845, 0.826, 0.6626], ["O", 0.6511, 0.8269, 0.6441], ["Sc", 0.0074, 0.3312, 0.93], ["Sc", 0.3577, 0.6612, 0.8794], ["Sc", 0.3388, 0.4917, 0.9351], ["Sc", 0.1538, 0.8447, 0.7164], ["O", 0.8414, 0.3486, 0.9109], ["O", 0.855, 0.3903, 0.8465], ["Sc", 0.9479, 0.383, 0.8068], ["N", 0.8215, 0.6629, 0.6433], ["O", 0.9892, 0.9983, 0.6413], ["N", 0.9957, 0.4964, 0.6442], ["Sc", 0.8378, 0.5064, 0.6655], ["Sc", 0.4874, 0.8221, 0.6707], ["O", 0.1639, 0.3305, 0.9581], ["Sc", 0.6546, 0.3631, 0.7215], ["N", 0.1522, 0.3272, 0.643], ["N", 0.7688, 0.6704, 0.7987], ["O", 0.49, 0.1673, 0.6902], ["N", 0.4748, 0.3534, 0.7401], ["Sc", 0.6661, 0.6668, 0.9366], ["O", 0.5055, 0.4988, 0.9609], ["Sc", 0.6763, 0.3271, 0.8797], ["Sc", 0.8264, 0.9969, 0.6656], ["N", 0.349, 0.3341, 0.9111], ["O", 0.8357, 0.8406, 0.6882], ["N", 0.681, 0.0065, 0.911], ["Sc", 0.9991, 0.3353, 0.6692], ["O", 0.4961, 0.5012, 0.6422], ["Sc", 0.4873, 0.3294, 0.6633], ["O", 0.3269, 0.2554, 0.8106], ["N", 0.8406, 0.8363, 0.9096], ["N", 0.6191, 0.4501, 0.8519], ["Sc", 0.6302, 0.8425, 0.7677], ["Sc", 0.7886, 0.5188, 0.8241], ["O", 0.7415, 0.7921, 0.8523], ["Sc", 0.8036, 0.139, 0.7218], ["Sc", 0.4744, 0.4704, 0.8798], ["Sc", 0.6012, 0.4799, 0.7732], ["Sc", 0.3285, 0.9997, 0.6622], ["O", 0.8197, 0.2002, 0.7886], ["Sc", 0.8371, 0.5034, 0.9367], ["N", 0.0055, 0.5828, 0.7973], ["La", 0.2479, 0.7941, 0.8054], ["O", 0.7664, 0.5201, 0.7478], ["N", 0.6801, 0.5024, 0.9103], ["Sc", 0.8362, 0.9973, 0.9385], ["Sc", 0.1559, 0.1675, 0.6639], ["O", 0.5184, 0.9999, 0.9601], ["Sc", 0.9237, 0.6802, 0.7702], ["Sc", 0.4934, 0.2493, 0.8254], ["Sc", 0.9713, 0.9903, 0.7258], ["Sc", 0.6149, 0.1291, 0.7808], ["Sc", 0.1825, 0.6581, 0.9349], ["N", 0.8227, 0.0023, 0.7506], ["O", 0.3192, 0.3234, 0.6894], ["O", 0.1584, 0.9995, 0.6914], ["Sc", 0.5022, 0.3271, 0.9368], ["O", 0.4962, 0.9956, 0.6423], ["O", 0.9251, 0.6914, 0.8526], ["N", 0.3297, 0.8466, 0.693], ["N", 0.1775, 0.5151, 0.9077], ["Sc", 0.9695, 0.1332, 0.7848], ["O", 0.0167, 0.6733, 0.9158], ["La", 0.3535, 0.4815, 0.7325], ["O", 0.3345, 0.1813, 0.9604], ["O", 0.6509, 0.3429, 0.7972], ["Sc", 0.7788, 0.6755, 0.8795], ["O", 0.9999, 0.827, 0.7396], ["O", 0.0132, 0.9981, 0.9596], ["O", 0.8192, 0.1606, 0.6422], ["O", 0.3348, 0.6718, 0.6426], ["O", 0.1719, 0.9946, 0.9115], ["O", 0.1037, 0.3451, 0.8002], ["O", 0.3374, 0.6649, 0.9606], ["O", 0.3449, 0.8075, 0.9109], ["Sc", 0.5901, 0.6812, 0.8219], ["Sc", 0.1804, 0.1652, 0.9307], ["Sc", 0.9307, 0.8456, 0.8225], ["O", 0.6485, 0.0069, 0.6924], ["Sc", 0.6722, 0.1584, 0.9359], ["N", 0.4977, 0.6461, 0.9081], ["O", 0.8485, 0.6732, 0.9603], ["O", 0.1643, 0.8335, 0.6412], ["O", 0.485, 0.6508, 0.6916], ["N", 0.6722, 0.83, 0.9596], ["Sc", 0.3193, 0.4924, 0.6629], ["La", 0.359, 0.9984, 0.8881], ["La", 0.0387, 0.5758, 0.8709], ["O", 0.8478, 0.1775, 0.9597], ["O", 0.4227, 0.0675, 0.7997], ["O", 0.9444, 0.0349, 0.8223], ["O", 0.2594, 0.755, 0.8545], ["N", 0.1065, 0.888, 0.7995], ["N", 0.961, 0.1457, 0.6944], ["Sc", 0.3053, 0.1777, 0.7229], ["O", 0.8085, 0.319, 0.6915], ["N", 0.1451, 0.1471, 0.7517], ["Sc", 0.6651, 0.6623, 0.67], ["O", 0.0113, 0.5015, 0.9596], ["Sc", 0.9999, 0.8421, 0.9308], ["Sc", 0.519, 0.8401, 0.9346], ["Sc", 0.1613, 0.6584, 0.6668], ["O", 0.6572, 0.4842, 0.6875], ["O", 0.6591, 0.3288, 0.6415], ["O", 0.5327, 0.1569, 0.8574], ["O", 0.1739, 0.4993, 0.6896]]}, "definitions": "The barrier for holes is the channel's valence edge less the insulator's, and that for electrons is the insulator's conduction edge less the channel's. By our own rule, the glass's valence edge passes over one filled level for every 20 anions, which in oxides usually puts it 0.2 to 0.7 eV under the highest, and with nitrogen can put it further. Its conduction edge passes over up to as many empty levels that are spread over fewer than ten atoms.", "run_times": ["r²SCAN and HSE06 on the channel's crystal (4 atoms): 11 s on 16 vCPUs (Intel Xeon).", "melt, quench and vibrations of the glass with PET-MAD, 6 runs (106 atoms): 1,883 to 1,983 s each on 4 vCPUs (AMD EPYC).", "r²SCAN relaxation of the glass in the DFT code, 6 runs (106 atoms): 200 to 492 s each on 16 vCPUs (AMD EPYC, Intel Xeon).", "levels of the glass in the DFT code, once with HSE06 and twice with dielectric-dependent PBE0, 6 runs (106 atoms): 253 to 581 s each on 16 vCPUs (AMD EPYC, Intel Xeon).", "melt and quench of the insulator on the channel with PET-MAD, 10 runs (291 atoms): 718 to 1,603 s each on 16 vCPUs (AMD EPYC, Intel Xeon).", "r²SCAN relaxation of the stack in the DFT code, 10 runs (381 atoms): 400 to 1,155 s each on 16 vCPUs (AMD EPYC, Intel Xeon)."]}